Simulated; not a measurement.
{"formula": "Ti2Ta4V", "space_group": "P-1", "property": "magnetic ground state among collinear orders", "method": {"name": "r²SCAN", "program": "dft", "known_error": "On metals of V to Ni other than oxides and halides in our tests, it told rightly whether a magnet has a net moment or is an antiferromagnet in 82 of 96, made strong magnets' net moments 14% too large on average, and gave moments to 13 of 22 that have no magnetic order. Its competing phases and elements may have used any of our builds. Put on one zero, their energies agreed within 0.13 meV per atom in nine of ten, but about one magnetic run in fifty ended in another state."}, "notes": ["The moments are spins alone, and a site's is that within a sphere whose radius is about 0.4 of its atom's shortest bond.", "A label such as Ta2 counts that element's sites, in the structure's order.", "The values with spin–orbit coupling rest on a further run, with no atom moved and the spins started along c. All the others leave it out.", "Plain r²SCAN's moments in the antiferromagnetic metals that we tested were about right where the measured ones are large, but 1 to 2 μB too high where those are about 2 μB or less. Plain r²SCAN also gives moments, small or large, to many metals that have no magnetic order."], "caution": "Some of these results are doubtful; see the notes after them.", "structure": {"cell": {"a": 2.86, "b": 7.057, "c": 7.057, "alpha": 118.52, "beta": 98.05, "gamma": 96.86}, "sites": [["Ti", "2i", 0.5042, 0.2737, 0.4171], ["Ta", "2i", 0.1319, 0.5724, 0.8544], ["Ta", "2i", 0.2612, 0.1383, 0.7197], ["V", "1a", 0, 0, 0]], "relaxed_in": "r²SCAN", "starting_structure": "a calculated one from the Alexandria database"}, "values": {"magnetic_order": "antiferromagnetic", "kind_of_order_is_decided_in_this_method": true, "net_moment_μB_per_formula_unit": 0.0, "site_moments_μB": {"Ti": [0.34, -0.34], "Ta2": [0.05, -0.05], "V": [1.42, -1.42]}, "with_spin_orbit": {"sizes_of_spin_moments_μB": {"Ti": 0.33, "V": 1.41}}, "without_it_on_the_same_k_points": {"sizes_of_spin_moments_μB": {"Ti": 0.34, "V": 1.42}}, "list_of_orders": [{"order": "the ground state's order (spins opposed in all of the V–V pairs at 2.84 Å, none at 7.07 Å, all at 7.09 Å and half at 7.24 Å)", "energy_meV_per_magnetic_atom": -45}, {"order": "spins opposed in all of the V–V pairs at 2.84 Å, 1/4 at 7.07 Å, half at 7.09 Å and half at 7.24 Å", "energy_meV_per_magnetic_atom": -44}, {"order": "spins opposed in all of the V–V pairs at 2.84 Å, half at 7.07 Å, all at 7.09 Å and 1/4 at 7.24 Å", "energy_meV_per_magnetic_atom": -42}, {"order": "spins opposed in all of the V–V pairs at 2.84 Å, 1/4 at 7.07 Å, half at 7.09 Å and 3/4 at 7.24 Å", "energy_meV_per_magnetic_atom": -42}, {"order": "parallel spins", "energy_meV_per_magnetic_atom": 0}]}, "ground_state": {"method": "r²SCAN", "program": "dft", "energy_above_hull_meV_per_atom": 81}, "notes_on_the_results": {"notes": ["By their coarse meshes of k-points, the list's energies can be several meV off.", "Spins are opposed in all of the V–V pairs at 2.86 Å. The spins form alternating (1 0 −1) layers, 2.8 Å apart.", "This is the lowest state found from 13 collinear starts. The list's distances and energies, per V, are from rougher runs with fewer k-points, on the structure relaxed from parallel spins. With the two compared states relaxed and with the full k-points, this state lies 60 meV per V below parallel spins. The list leaves out further states, from −41 up."]}}